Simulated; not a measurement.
{"formula": "Ba4CaPa3O12", "space_group": "Im-3m", "property": "a calculation that gave no result", "of": {"calculation": "the spins' linear response", "settings": {"transition": "Curie", "functional": "r2SCAN"}}, "method": {"name": "the spins' linear response, for the crystal as relaxed in r²SCAN", "program": "dft"}, "notes": ["The remaining notes are on the crystal's structure and ground state.", "Few compounds of Pa have been made, so a missing competing phase is likelier than usual.", "r²SCAN can give a metal moments that are too large, or that the real one lacks, and can choose the wrong order."], "caution": "The crystal's structure or ground state is in some doubt; see the notes after the results.", "structure": {"cell": {"a": 8.876}, "sites": [["Ba", "8c", 0.25, 0.25, 0.25], ["Ca", "2a", 0, 0, 0], ["Pa", "6b", 0, 0.5, 0.5], ["O", "12d", 0.25, 0, 0.5], ["O", "12e", 0.2615, 0, 0]], "relaxed_in": "r²SCAN", "starting_structure": "a calculated one from the Alexandria database"}, "ground_state": {"method": "r²SCAN", "program": "dft", "energy_above_hull_meV_per_atom": 20, "magnetic_order": "ferrimagnetic", "kind_of_order_is_decided_in_this_method": false}, "notes_on_the_results": {"notes": ["The calculation in r²SCAN gave no ordering temperature. The order doesn't hold on the finer mesh, since some of its spins turn over, so there are no values.", "The remaining notes are on the crystal's structure and ground state.", "The magnetic order is undecided, since the lowest states are too close to rank with confidence.", "The ground state's Fermi level lies less than 0.1 eV above a gap of about 3.6 eV, with 1 electron between them for every 20 atoms, and about 0.2 eV below a gap of about 0.4 eV, with 2 holes between them for every 20 atoms. A functional without exact exchange, or a high symmetry, can spread out a carrier that the real crystal traps. r²SCAN puts the filled 5f levels of protactinium too high and the empty ones too low, which can close a gap, and then makes its magnetic order unreliable. Such salts are usually insulators, so the real crystal may well have a gap."]}, "run_times": {"this_calculation": ["r²SCAN single point with exchange couplings (20 atoms, 7×7×7 k-mesh, spin-polarised): 24 min on 16 vCPUs (Intel Xeon)."]}}